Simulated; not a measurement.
{"formula": "Ca2PN3", "space_group": "Cmce", "property": "elastic stiffness", "method": {"name": "r²SCAN, from the stresses under strains of about 1% with the atoms relaxed, at 0 K", "program": "dft", "known_error": "In our tests of r²SCAN on semiconductors and insulators without moments, the bulk modulus was typically 6% from the measured one (167 crystals), and the shear modulus 4%, mostly too high (57)."}, "notes": ["The constants are the independent ones, in Voigt's notation, with x along a and y in the plane of a and b.", "The first three moduli are a polycrystal's, as Hill's means of Reuss's and Voigt's bounds, and they give the sound speeds and the Debye temperature. The hydrostatic bulk modulus is a single crystal's, in the limit of zero pressure. The minimum conductivity is Cahill's estimate of what vibrations alone would carry in the same solid fully disordered, at high temperature, and isn't the crystal's.", "An elastically stable crystal can still have unstable vibrations.", "The remaining notes are on the crystal's structure and ground state.", "The gap in r²SCAN is typically 20 to 30% too narrow, by our tests."], "values": {"bulk_modulus_GPa": 130, "shear_modulus_GPa": 76.7, "young_modulus_GPa": 192, "poisson_ratio": 0.25, "elastically_stable": true, "elastic_constants_GPa": {"C11": 305, "C12": 36.1, "C13": 70.0, "C22": 244, "C23": 66.9, "C33": 283, "C44": 58.7, "C55": 90.6, "C66": 42.2}, "density_g_per_cm3": 3.38, "hydrostatic_bulk_modulus_GPa": 129, "bulk_modulus_bounds_GPa": [129, 131], "shear_modulus_bounds_GPa": [71.1, 82.2], "universal_anisotropy_index": 0.8, "bulk_over_shear_modulus": 1.7, "young_moduli_along_x_y_z_GPa": [286, 227, 252], "linear_compressibilities_along_x_y_z_per_TPa": [2.4, 3.13, 2.2], "longitudinal_sound_speed_km_per_s": 8.29, "transverse_sound_speed_km_per_s": 4.76, "mean_sound_speed_km_per_s": 5.29, "debye_temperature_K": 678, "minimum_lattice_thermal_conductivity_W_per_m_K": 1.8}, "structure": {"cell": {"a": 5.188, "b": 10.301, "c": 11.251}, "sites": [["Ca", "8f", 0, 0.0524, 0.1424], ["Ca", "8f", 0, 0.1377, 0.5741], ["P", "8f", 0, 0.2445, 0.3349], ["N", "8e", 0.25, 0.2887, 0.25], ["N", "8f", 0, 0.0888, 0.3597], ["N", "8f", 0, 0.1603, 0.9496]], "relaxed_in": "r²SCAN", "starting_structure": "a calculated one from the Materials Project"}, "ground_state": {"method": "r²SCAN", "program": "dft", "energy_above_hull_meV_per_atom": 0, "magnetic_order": "none"}, "run_times": {"this_property": ["r²SCAN relaxation in a fixed cell for the elastic constants, 7 runs (24 atoms, 80 k-points): from 22 s (2 steps) to 2.2 min (5 steps) on 4 vCPUs, summing to 7.4 min."]}}